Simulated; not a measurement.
{"material": "rock-salt BaO with 2 Mg for Ba in 16 formula units, with its cations in a quasi-random order, stress-free", "wanted": "its energy against competing phases", "series": ["rock-salt MO with 2 Mg for M in 16 formula units, with its cations in a quasi-random order, stress-free: M changes", "rock-salt BaO with n times 1 Mg for Ba, with its cations in a quasi-random order, stress-free: the share changes", "rock-salt BaO with 2 M for Ba in 16 formula units, with its cations in a quasi-random order, stress-free: M changes"], "method": "Plane-wave PAW DFT in VASP 6.6.1 (a patched build, r10), at 0 K and without spin, in a neutral periodic cell, Ba₁₄Mg₂O₁₆. It has a cutoff of 600 eV, mostly the GW potentials, a correction for Pulay stress, and 16 k-points, moved a quarter of a step off Γ. Its cations' order is the one in that cell whose pair correlations are nearest to a random alloy's. The learned potential PET-MAD searched for distortions from 34 shaken starts, and PBEsol relaxed its lowest 3 minima and went on from the lowest. Each functional relaxed the atoms and the lattice itself, and went on downhill wherever a vibration at Γ was unstable, alone or with a strain, whose stiffness was taken from the learned potential. So only distortions with this cell's period were tried. PBEsol then relaxed the cell again from the lowest minimum of at least eight more searches, each four times as long as the first and from another seed. None ended in another form of this phase that was clearly lower. Lower forms may remain. Each other phase has its own search and relaxations, in a cell and on a k-mesh of its own. HSE06's energies are for the r²SCAN+rVV10 structures, as PBEsol's on a fine k-mesh plus the hybrid's change from it on a coarse one.", "definitions": "A formula unit is that of the undoped host, BaO, with its share of any added or missing atoms. Energies have no zero-point or thermal part, and no surfaces. A cell's framework is the bonds of the cations on Ba's sites, up to 1.3 times each one's mean length. The cell counts as its phase while it keeps most of the ideal framework's bonds, gains few others, and keeps roughly its shape, so it may be tilted, distorted, or rebuilt around a dopant. Coordinations are Hoppe's effective ones. Other compounds of these elements, which weren't tried, may lie lower.", "known_errors": ["Against measurements, where the first method is judged by marks that were set beforehand.", "Whether (Be,Mg)O films grow as rock salt or as wurtzite, in r²SCAN+rVV10, PBEsol, the LDA and HSE06: it's right in 2, 2, 2 and 2 of 2 (mark 100%). That passes.", "No energy of splitting has a check against measurements.", "In four cases, finer k-meshes moved these energies by up to 1.5 meV per formula unit (6% of that difference), and HSE06's by up to 4 meV (1% of that one).", "A doped cell is one arrangement, and not an average over them. So the arrangement, and the cell's shape, can decide the sign of a change, and of a trend with the share.", "The learned potential slightly favours polar forms. Of the first 135 cells that were searched again from another seed, two ended lower, by 1 and 4 meV per formula unit. "], "a_formula_unit_could_split_into": {"rock-salt BaO": 0.875, "rock-salt MgO": 0.125}, "its energy over the compounds into which it could split, in meV per formula unit": {"r²SCAN+rVV10": 205.2, "PBEsol": 174.4, "LDA": 187.1, "HSE06": 183.7, "methods_agree_on_the_sign": "yes"}, "each_phase_in_r²SCAN+rVV10": {"rock-salt": {"space_group": "Cm", "a_b_c_A": [5.476, 5.451, 5.451], "volume_per_formula_unit_A3": 40.66, "mean_bond_A_and_coordination": {"Mg": [1.962, 3.0], "Ba": [2.725, 5.7]}, "framework's_bonds": {"ideal": 96, "lost": 6, "new": 0}, "largest_shift_from_an_ideal_site_A": 1.06, "HSE06_gap_eV": 3.81}, "rock-salt BaO": {"space_group": "Fm-3m", "a_b_c_A": [5.521, 5.521, 5.521], "volume_per_formula_unit_A3": 42.08, "mean_bond_A_and_coordination": {"Ba": [2.761, 6.0]}, "framework's_bonds": {"ideal": 48, "lost": 0, "new": 0}, "largest_shift_from_an_ideal_site_A": 0.0, "HSE06_gap_eV": 3.31}, "rock-salt MgO": {"space_group": "Fm-3m", "a_b_c_A": [4.187, 4.187, 4.187], "volume_per_formula_unit_A3": 18.35, "mean_bond_A_and_coordination": {"Mg": [2.093, 6.0]}, "framework's_bonds": {"ideal": 48, "lost": 0, "new": 0}, "largest_shift_from_an_ideal_site_A": 0.0, "HSE06_gap_eV": 6.66}}, "run_times": ["a search with the learned potential PET-MAD, 3 runs (16 to 32 atoms): 26 to 94 s each on 16 vCPUs (AMD EPYC, Intel Xeon).", "PBEsol relaxation in VASP, 11 runs (32 atoms): 355 to 924 s each on 32 vCPUs (AMD EPYC, Intel Xeon).", "PBEsol forces on displaced atoms in VASP, 8 runs (32 atoms): 1,203 to 2,243 s each on 32 vCPUs (AMD EPYC, Intel Xeon).", "r²SCAN+rVV10 relaxation in VASP, 2 runs (32 atoms): 1,239 to 2,897 s each on 32 vCPUs (Intel Xeon).", "PBEsol permittivity and Born charges by perturbation theory in VASP, 2 runs (32 atoms): 1,958 to 3,317 s each on 32 vCPUs (AMD EPYC, Intel Xeon).", "r²SCAN+rVV10 forces on displaced atoms in VASP, 12 runs (32 atoms): 915 to 1,584 s each on 32 vCPUs (AMD EPYC, Intel Xeon).", "r²SCAN+rVV10 relaxation under constant forces in VASP, 2 runs (32 atoms): 1,603 to 2,102 s each on 32 vCPUs (AMD EPYC).", "PBEsol relaxation under constant forces in VASP, 2 runs (32 atoms): 638 to 682 s each on 32 vCPUs (AMD EPYC, Intel Xeon).", "LDA relaxation in VASP (32 atoms): 440 s on 32 vCPUs (Intel Xeon).", "LDA forces on displaced atoms in VASP, 5 runs (32 atoms): 279 to 2,126 s each on 32 vCPUs (AMD EPYC, Intel Xeon).", "LDA permittivity and Born charges by perturbation theory in VASP (32 atoms): 2,049 s on 32 vCPUs (Intel Xeon).", "LDA relaxation under constant forces in VASP, 2 runs (32 atoms): 282 to 443 s each on 32 vCPUs (AMD EPYC, Intel Xeon).", "a search with the learned potential PET-MAD, 8 runs (32 atoms): 119 to 219 s each on 32 vCPUs (AMD EPYC, Intel Xeon).", "r²SCAN+rVV10 levels on a fine mesh in VASP (32 atoms): 840 s on 32 vCPUs (Intel Xeon).", "PBEsol levels on a fine mesh in VASP, 2 runs (32 atoms): 527 to 539 s each on 32 vCPUs (AMD EPYC).", "LDA levels on a fine mesh in VASP (32 atoms): 389 s on 32 vCPUs (Intel Xeon).", "HSE06 single point in VASP, 3 runs (16 to 32 atoms): 140 to 2,106 s each on 32 vCPUs (AMD EPYC).", "dielectric-dependent hybrid single point in VASP (32 atoms): 2,790 s on 32 vCPUs (AMD EPYC).", "PBEsol relaxation in VASP, 4 runs (16 atoms): 27 to 214 s each on 16 vCPUs (AMD EPYC, Intel Xeon).", "PBEsol forces on displaced atoms in VASP, 2 runs (16 atoms): 86 to 486 s each on 16 vCPUs (AMD EPYC).", "r²SCAN+rVV10 relaxation in VASP, 2 runs (16 atoms): 439 to 1,218 s each on 16 vCPUs (AMD EPYC).", "PBEsol permittivity and Born charges by perturbation theory in VASP, 2 runs (16 atoms): 111 to 1,070 s each on 16 vCPUs (AMD EPYC, Intel Xeon).", "r²SCAN+rVV10 forces on displaced atoms in VASP, 3 runs (16 atoms): 383 to 1,448 s each on 16 vCPUs (AMD EPYC).", "LDA relaxation in VASP, 2 runs (16 atoms): 36 to 287 s each on 16 vCPUs (AMD EPYC, Intel Xeon).", "LDA forces on displaced atoms in VASP, 2 runs (16 atoms): 42 to 439 s each on 16 vCPUs (AMD EPYC).", "PBEsol levels on a fine mesh in VASP, 2 runs (16 atoms): 38 to 188 s each on 16 vCPUs (AMD EPYC, Intel Xeon)."]}